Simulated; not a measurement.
{"material": "amorphous Ga₀.₇Al₀.₃O₁.₀₉N₀.₂₇ on GaN", "family": "amorphous insulators on GaN and silicon carbide", "design": {"channel": "GaN", "host": "Ga", "guest": "Al", "share": 0.3, "nitrogen": 0.2}, "what": "one periodic stack of amorphous Ga₀.₇Al₀.₃O₁.₀₉N₀.₂₇ and GaN(0001), with two interfaces", "formula": "Al17Ga160H18N137O69", "method": "Quenched from the melt with the learned potential PET-MAD, and partly relaxed in r²SCAN with the channel's inner planes held. The barriers use this stack's line-up, HSE06 edges for the channel, and dielectric-dependent PBE0 edges for the vibrating glass. The channel is two mirrored halves, whose backs are capped with hydrogen and face each other across a gap.", "check_against_measurements": {"summary": "Barriers for holes were compared with 18 photoemission values from three groups, mostly of simple oxides on GaN. A change of insulator within one group's values was 0.63 eV off, against 1.03 eV for predicting no change, but among the metal oxides alone it was hardly better than predicting no change. Barriers for electrons failed the same check (1.6 eV off, no better than no change), and oxynitrides, the interface's own dipole and the other properties are unchecked.", "properties": {"barrier for holes": {"bar": "missed, with an error in a change of 0.63 eV, where 0.5 was allowed and predicting no change gives 1.03", "least_change_taken_as_resolved": "0.65 eV"}}, "failed": {"barrier for electrons": "an error in a change of 1.63 eV, against a bar of 0.50 and 1.60 for predicting no change"}}, "known_limit": "Against 12 measured cases on GaN and SiC, ten of this method's conduction edges were within about 0.8 eV, as often high as low. MgO's was about 3 eV too low, and that of an oxide of Al and Ti 1.5 eV too high. So a change in the barrier for electrons between insulators was no better than predicting none.", "caveats": ["By our own rule, a cell is partly crystallised if its cations' strongest Bragg peak is over half a perfect crystal's. Glassy ones have 0.15 to 0.4 of it, and some lie between.", "The hybrid's gaps of these glasses can miss those of real films by about 2 eV either way. Silica's is 9.9 eV against a measured 8.9 (Afanas'ev and Stesmans, 2000), and MgO's barriers on GaN are 2.3 eV for holes and 0.1 for electrons, against a measured 1.2 and 2.8 (Supardan and colleagues, 2019)."], "against_photoemission": "This very pair wasn't compared. In the check's Ga₂O₃ on GaN, the insulator's conduction edge over the channel's valence edge is 0.38 eV below one group's measured value, and the barrier for holes is within 0.1 eV of one group's measured value. Nitrogen moves the valence edge, and this design may miss by another amount.", "quench_ps": 13.8, "partly_crystallised": false, "strongest_bragg_peak_of_the_cations": 0.225, "barriers_ev": {"electrons": 0.602, "holes": 0.588}, "r2scan_gap_at_one_k_point_ev": 1.619, "largest_force_left_ev_angstrom": 0.093, "structure_from_learned_potential": {"lattice_angstrom": [[9.567, 5.524, 0.0], [-9.567, 5.524, 0.0], [0.0, 0.0, 48.438]], "sites_fractional": [["Ga", 0.0048, 0.5023, 0.5764], ["Ga", 0.1732, 0.8401, 0.58], ["Ga", 0.0027, 0.0057, 0.5847], ["Ga", 0.1762, 0.3424, 0.5776], ["Ga", 0.3423, 0.6734, 0.5783], ["Ga", 0.3415, 0.1727, 0.579], ["Ga", 0.5047, 0.5055, 0.5792], ["Ga", 0.6731, 0.8348, 0.5772], ["Ga", 0.5059, 0.0028, 0.5809], ["Ga", 0.6731, 0.3375, 0.5774], ["Ga", 0.8428, 0.6716, 0.5788], ["Ga", 0.8362, 0.1665, 0.5782], ["N", 0.173, 0.6714, 0.5662], ["N", 0.341, 0.0048, 0.5663], ["N", 0.1708, 0.1702, 0.5676], ["N", 0.3434, 0.5086, 0.5647], ["N", 0.5073, 0.84, 0.5654], ["N", 0.5071, 0.3407, 0.5659], ["N", 0.673, 0.6671, 0.5655], ["N", 0.8402, 0.003, 0.5661], ["N", 0.6701, 0.1685, 0.5657], ["N", 0.839, 0.5039, 0.5646], ["N", 0.0071, 0.8424, 0.5668], ["N", 0.0031, 0.3334, 0.5655], ["Ga", 0.168, 0.6682, 0.5256], ["Ga", 0.3346, 0.0004, 0.5261], ["Ga", 0.1661, 0.1655, 0.5266], ["Ga", 0.3351, 0.5015, 0.525], ["Ga", 0.501, 0.8349, 0.5255], ["Ga", 0.5006, 0.3344, 0.5255], ["Ga", 0.6673, 0.6661, 0.5255], ["Ga", 0.8354, 0.0004, 0.5259], ["Ga", 0.6664, 0.166, 0.5256], ["Ga", 0.8337, 0.5009, 0.5249], ["Ga", 0.0012, 0.8355, 0.5265], ["Ga", 0.0001, 0.3328, 0.5252], ["N", 0.0, 0.5, 0.5124], ["N", 0.1667, 0.8333, 0.5124], ["N", 0.0, 0.0, 0.5124], ["N", 0.1667, 0.3333, 0.5124], ["N", 0.3333, 0.6667, 0.5124], ["N", 0.3333, 0.1667, 0.5124], ["N", 0.5, 0.5, 0.5124], ["N", 0.6667, 0.8333, 0.5124], ["N", 0.5, 0.0, 0.5124], ["N", 0.6667, 0.3333, 0.5124], ["N", 0.8333, 0.6667, 0.5124], ["N", 0.8333, 0.1667, 0.5124], ["Ga", 0.0, 0.5, 0.472], ["Ga", 0.1667, 0.8333, 0.472], ["Ga", 0.0, 0.0, 0.472], ["Ga", 0.1667, 0.3333, 0.472], ["Ga", 0.3333, 0.6667, 0.472], ["Ga", 0.3333, 0.1667, 0.472], ["Ga", 0.5, 0.5, 0.472], ["Ga", 0.6667, 0.8333, 0.472], ["Ga", 0.5, 0.0, 0.472], ["Ga", 0.6667, 0.3333, 0.472], ["Ga", 0.8333, 0.6667, 0.472], ["Ga", 0.8333, 0.1667, 0.472], ["N", 0.1667, 0.6667, 0.4588], ["N", 0.3333, 1.0, 0.4588], ["N", 0.1667, 0.1667, 0.4588], ["N", 0.3333, 0.5, 0.4588], ["N", 0.5, 0.8333, 0.4588], ["N", 0.5, 0.3333, 0.4588], ["N", 0.6667, 0.6667, 0.4588], ["N", 0.8333, 1.0, 0.4588], ["N", 0.6667, 0.1667, 0.4588], ["N", 0.8333, 0.5, 0.4588], ["N", 0.0, 0.8333, 0.4588], ["N", 1.0, 0.3333, 0.4588], ["Ga", 0.1667, 0.6667, 0.4184], ["Ga", 0.3333, 1.0, 0.4184], ["Ga", 0.1667, 0.1667, 0.4184], ["Ga", 0.3333, 0.5, 0.4184], ["Ga", 0.5, 0.8333, 0.4184], ["Ga", 0.5, 0.3333, 0.4184], ["Ga", 0.6667, 0.6667, 0.4184], ["Ga", 0.8333, 1.0, 0.4184], ["Ga", 0.6667, 0.1667, 0.4184], ["Ga", 0.8333, 0.5, 0.4184], ["Ga", 0.0, 0.8333, 0.4184], ["Ga", 1.0, 0.3333, 0.4184], ["N", 0.0, 0.5, 0.4052], ["N", 0.1667, 0.8333, 0.4052], ["N", 0.0, 0.0, 0.4052], ["N", 0.1667, 0.3333, 0.4052], ["N", 0.3333, 0.6667, 0.4052], ["N", 0.3333, 0.1667, 0.4052], ["N", 0.5, 0.5, 0.4052], ["N", 0.6667, 0.8333, 0.4052], ["N", 0.5, 0.0, 0.4052], ["N", 0.6667, 0.3333, 0.4052], ["N", 0.8333, 0.6667, 0.4052], ["N", 0.8333, 0.1667, 0.4052], ["Ga", 0.0, 0.5, 0.3648], ["Ga", 0.1667, 0.8333, 0.3648], ["Ga", 0.0, 0.0, 0.3648], ["Ga", 0.1667, 0.3333, 0.3648], ["Ga", 0.3333, 0.6667, 0.3648], ["Ga", 0.3333, 0.1667, 0.3648], ["Ga", 0.5, 0.5, 0.3648], ["Ga", 0.6667, 0.8333, 0.3648], ["Ga", 0.5, 0.0, 0.3648], ["Ga", 0.6667, 0.3333, 0.3648], ["Ga", 0.8333, 0.6667, 0.3648], ["Ga", 0.8333, 0.1667, 0.3648], ["N", 0.1667, 0.6667, 0.3516], ["N", 0.3333, 1.0, 0.3516], ["N", 0.1667, 0.1667, 0.3516], ["N", 0.3333, 0.5, 0.3516], ["N", 0.5, 0.8333, 0.3516], ["N", 0.5, 0.3333, 0.3516], ["N", 0.6667, 0.6667, 0.3516], ["N", 0.8333, 1.0, 0.3516], ["N", 0.6667, 0.1667, 0.3516], ["N", 0.8333, 0.5, 0.3516], ["N", 0.0, 0.8333, 0.3516], ["N", 1.0, 0.3333, 0.3516], ["H", 0.3333, 1.0, 0.3305], ["H", 0.1667, 0.1667, 0.3305], ["H", 0.3333, 0.5, 0.3305], ["H", 0.5, 0.8333, 0.3305], ["H", 0.6667, 0.6667, 0.3305], ["H", 0.6667, 0.1667, 0.3305], ["H", 0.8333, 0.5, 0.3305], ["H", 0.0, 0.8333, 0.3305], ["H", 1.0, 0.3333, 0.3305], ["Ga", 0.9996, 0.4942, 0.9998], ["Ga", 0.1635, 0.8276, 0.0002], ["Ga", 0.9924, 0.9915, 0.9989], ["Ga", 0.1632, 0.3236, 0.999], ["Ga", 0.3305, 0.6564, 1.0], ["Ga", 0.3267, 0.159, 0.9981], ["Ga", 0.4998, 0.4896, 0.0019], ["Ga", 0.6629, 0.8241, 0.0001], ["Ga", 0.4952, 0.9932, 0.0013], ["Ga", 0.6649, 0.3285, 0.0013], ["Ga", 0.834, 0.6619, 0.0003], ["Ga", 0.8297, 0.1606, 0.0005], ["N", 0.1663, 0.6614, 0.0127], ["N", 0.3292, 0.9946, 0.0128], ["N", 0.1621, 0.1579, 0.0129], ["N", 0.3316, 0.4911, 0.0134], ["N", 0.4951, 0.8253, 0.013], ["N", 0.4956, 0.3221, 0.0135], ["N", 0.6665, 0.6595, 0.0136], ["N", 0.8253, 0.9936, 0.0137], ["N", 0.6631, 0.1603, 0.0132], ["N", 0.8332, 0.4954, 0.0134], ["N", 0.999, 0.8286, 0.0135], ["N", 0.9971, 0.3274, 0.0133], ["Ga", 0.1668, 0.6662, 0.0534], ["Ga", 0.3325, 0.9999, 0.0534], ["Ga", 0.1662, 0.1655, 0.053], ["Ga", 0.3326, 0.4985, 0.0536], ["Ga", 0.4996, 0.832, 0.0535], ["Ga", 0.4989, 0.3312, 0.0538], ["Ga", 0.6672, 0.6663, 0.0538], ["Ga", 0.8327, 0.9994, 0.0536], ["Ga", 0.6668, 0.1659, 0.0538], ["Ga", 0.8338, 0.5, 0.0537], ["Ga", 0.0001, 0.8335, 0.0535], ["Ga", 0.0001, 0.3327, 0.0535], ["N", 0.0, 0.5, 0.0668], ["N", 0.1667, 0.8333, 0.0668], ["N", 0.0, 0.0, 0.0668], ["N", 0.1667, 0.3333, 0.0668], ["N", 0.3333, 0.6667, 0.0668], ["N", 0.3333, 0.1667, 0.0668], ["N", 0.5, 0.5, 0.0668], ["N", 0.6667, 0.8333, 0.0668], ["N", 0.5, 0.0, 0.0668], ["N", 0.6667, 0.3333, 0.0668], ["N", 0.8333, 0.6667, 0.0668], ["N", 0.8333, 0.1667, 0.0668], ["Ga", 0.0, 0.5, 0.1072], ["Ga", 0.1667, 0.8333, 0.1072], ["Ga", 0.0, 0.0, 0.1072], ["Ga", 0.1667, 0.3333, 0.1072], ["Ga", 0.3333, 0.6667, 0.1072], ["Ga", 0.3333, 0.1667, 0.1072], ["Ga", 0.5, 0.5, 0.1072], ["Ga", 0.6667, 0.8333, 0.1072], ["Ga", 0.5, 0.0, 0.1072], ["Ga", 0.6667, 0.3333, 0.1072], ["Ga", 0.8333, 0.6667, 0.1072], ["Ga", 0.8333, 0.1667, 0.1072], ["N", 0.1667, 0.6667, 0.1205], ["N", 0.3333, 1.0, 0.1205], ["N", 0.1667, 0.1667, 0.1205], ["N", 0.3333, 0.5, 0.1205], ["N", 0.5, 0.8333, 0.1205], ["N", 0.5, 0.3333, 0.1205], ["N", 0.6667, 0.6667, 0.1205], ["N", 0.8333, 1.0, 0.1205], ["N", 0.6667, 0.1667, 0.1205], ["N", 0.8333, 0.5, 0.1205], ["N", 0.0, 0.8333, 0.1205], ["N", 1.0, 0.3333, 0.1205], ["Ga", 0.1667, 0.6667, 0.1609], ["Ga", 0.3333, 1.0, 0.1609], ["Ga", 0.1667, 0.1667, 0.1609], ["Ga", 0.3333, 0.5, 0.1609], ["Ga", 0.5, 0.8333, 0.1609], ["Ga", 0.5, 0.3333, 0.1609], ["Ga", 0.6667, 0.6667, 0.1609], ["Ga", 0.8333, 1.0, 0.1609], ["Ga", 0.6667, 0.1667, 0.1609], ["Ga", 0.8333, 0.5, 0.1609], ["Ga", 0.0, 0.8333, 0.1609], ["Ga", 1.0, 0.3333, 0.1609], ["N", 0.0, 0.5, 0.1741], ["N", 0.1667, 0.8333, 0.1741], ["N", 0.0, 0.0, 0.1741], ["N", 0.1667, 0.3333, 0.1741], ["N", 0.3333, 0.6667, 0.1741], ["N", 0.3333, 0.1667, 0.1741], ["N", 0.5, 0.5, 0.1741], ["N", 0.6667, 0.8333, 0.1741], ["N", 0.5, 0.0, 0.1741], ["N", 0.6667, 0.3333, 0.1741], ["N", 0.8333, 0.6667, 0.1741], ["N", 0.8333, 0.1667, 0.1741], ["Ga", 0.0, 0.5, 0.2145], ["Ga", 0.1667, 0.8333, 0.2145], ["Ga", 0.0, 0.0, 0.2145], ["Ga", 0.1667, 0.3333, 0.2145], ["Ga", 0.3333, 0.6667, 0.2145], ["Ga", 0.3333, 0.1667, 0.2145], ["Ga", 0.5, 0.5, 0.2145], ["Ga", 0.6667, 0.8333, 0.2145], ["Ga", 0.5, 0.0, 0.2145], ["Ga", 0.6667, 0.3333, 0.2145], ["Ga", 0.8333, 0.6667, 0.2145], ["Ga", 0.8333, 0.1667, 0.2145], ["N", 0.1667, 0.6667, 0.2277], ["N", 0.3333, 1.0, 0.2277], ["N", 0.1667, 0.1667, 0.2277], ["N", 0.3333, 0.5, 0.2277], ["N", 0.5, 0.8333, 0.2277], ["N", 0.5, 0.3333, 0.2277], ["N", 0.6667, 0.6667, 0.2277], ["N", 0.8333, 1.0, 0.2277], ["N", 0.6667, 0.1667, 0.2277], ["N", 0.8333, 0.5, 0.2277], ["N", 0.0, 0.8333, 0.2277], ["N", 1.0, 0.3333, 0.2277], ["H", 0.3333, 1.0, 0.2487], ["H", 0.1667, 0.1667, 0.2487], ["H", 0.3333, 0.5, 0.2487], ["H", 0.5, 0.8333, 0.2487], ["H", 0.6667, 0.6667, 0.2487], ["H", 0.6667, 0.1667, 0.2487], ["H", 0.8333, 0.5, 0.2487], ["H", 0.0, 0.8333, 0.2487], ["H", 1.0, 0.3333, 0.2487], ["O", 0.2583, 0.4547, 0.8077], ["Al", 0.1574, 0.3223, 0.6825], ["Ga", 0.4817, 0.9655, 0.8898], ["Ga", 0.3626, 0.5522, 0.6407], ["O", 0.1652, 0.4935, 0.906], ["O", 0.337, 0.8715, 0.6638], ["Ga", 0.9671, 0.1403, 0.9454], ["Ga", 0.2666, 0.1406, 0.698], ["Ga", 0.3461, 0.4364, 0.7344], ["O", 0.6058, 0.2612, 0.7173], ["O", 0.0975, 0.0293, 0.7605], ["O", 0.0548, 0.8481, 0.8725], ["O", 0.198, 0.5633, 0.6555], ["O", 0.3023, 0.3748, 0.6597], ["Ga", 0.1154, 0.8766, 0.7459], ["Ga", 0.8843, 0.6629, 0.6873], ["Al", 0.8425, 0.5003, 0.6304], ["N", 0.9552, 0.9812, 0.9615], ["O", 0.4794, 0.9788, 0.9622], ["Al", 0.8973, 0.7256, 0.8885], ["Ga", 0.5091, 0.3222, 0.944], ["O", 0.4026, 0.3319, 0.7114], ["Ga", 0.2291, 0.7268, 0.6382], ["O", 0.9234, 0.3951, 0.7144], ["O", 0.5688, 0.4, 0.6616], ["O", 0.3328, 0.9641, 0.9084], ["O", 0.1661, 0.8217, 0.9607], ["O", 0.8427, 0.349, 0.9127], ["Ga", 0.8381, 0.2641, 0.7737], ["Ga", 0.2391, 0.9546, 0.8651], ["O", 0.6077, 0.374, 0.8647], ["Ga", 0.359, 0.3835, 0.827], ["Ga", 0.3511, 0.0172, 0.6365], ["Al", 0.4432, 0.3031, 0.8849], ["O", 0.5577, 0.4847, 0.8159], ["Ga", 0.8212, 0.8176, 0.9451], ["Al", 0.5769, 0.3884, 0.6968], ["O", 0.7033, 0.2096, 0.666], ["N", 0.6347, 0.7905, 0.9608], ["O", 0.8822, 0.5592, 0.8137], ["O", 0.3298, 0.6172, 0.961], ["O", 0.4639, 0.0537, 0.8149], ["O", 0.2195, 0.2956, 0.7598], ["O", 0.3366, 0.7441, 0.8054], ["Al", 0.4088, 0.306, 0.645], ["N", 0.4627, 0.5701, 0.7601], ["O", 0.2633, 0.2053, 0.8145], ["Ga", 0.2727, 0.159, 0.7795], ["O", 0.9919, 0.4979, 0.6151], ["N", 0.5214, 0.0137, 0.6214], ["O", 0.9478, 0.79, 0.7237], ["Ga", 0.116, 0.5283, 0.7259], ["Ga", 0.0155, 0.716, 0.8409], ["Al", 0.8897, 0.077, 0.6424], ["Al", 0.6753, 0.7987, 0.6819], ["O", 0.7656, 0.7193, 0.6666], ["O", 0.326, 0.136, 0.6635], ["Ga", 0.3317, 0.5078, 0.8879], ["O", 0.368, 0.7064, 0.6168], ["Ga", 0.8734, 0.3313, 0.6781], ["Al", 0.7663, 0.6948, 0.7327], ["O", 0.9721, 0.6357, 0.9082], ["Ga", 0.3013, 0.895, 0.801], ["O", 0.3587, 0.8786, 0.8606], ["Al", 0.7028, 0.4809, 0.8354], ["O", 0.6867, 0.7777, 0.7166], ["O", 0.5083, 0.4796, 0.963], ["O", 0.3608, 0.3873, 0.8651], ["N", 0.9863, 0.9996, 0.6242], ["O", 0.5115, 0.7111, 0.6614], ["O", 0.0629, 0.1517, 0.9139], ["Ga", 0.009, 0.845, 0.6346], ["O", 0.6746, 0.3338, 0.9627], ["O", 0.4076, 0.6517, 0.8627], ["N", 0.2749, 0.0007, 0.718], ["O", 0.4753, 0.6098, 0.9134], ["O", 0.6605, 0.8073, 0.6148], ["O", 0.8408, 0.4322, 0.7623], ["Al", 0.8959, 0.6011, 0.7777], ["N", 0.9977, 0.493, 0.9596], ["N", 0.7388, 0.5342, 0.7123], ["N", 0.7846, 0.7661, 0.9078], ["O", 0.1683, 0.5175, 0.7624], ["Al", 0.7754, 0.4032, 0.7281], ["O", 0.7078, 0.3391, 0.6156], ["O", 0.3707, 0.3371, 0.9154], ["Ga", 0.0087, 0.5011, 0.8887], ["O", 0.1122, 0.1661, 0.7033], ["Ga", 0.0621, 0.1486, 0.7409], ["O", 0.4997, 0.5134, 0.6193], ["Al", 0.824, 0.3344, 0.948], ["O", 0.2143, 0.4456, 0.7103], ["Ga", 0.5287, 0.1727, 0.8448], ["Ga", 0.2184, 0.2159, 0.9359], ["Al", 0.1189, 0.3583, 0.7818], ["Al", 0.7063, 0.3051, 0.8877], ["O", 0.2028, 0.4079, 0.613], ["Ga", 0.5627, 0.2, 0.7901], ["Ga", 0.557, 0.4845, 0.7767], ["O", 0.5669, 0.2886, 0.9107], ["Ga", 0.3463, 0.611, 0.7826], ["Ga", 0.2179, 0.8449, 0.6927], ["N", 0.1429, 0.3091, 0.96], ["N", 0.0977, 0.597, 0.8516], ["Ga", 0.3211, 0.9849, 0.9449], ["O", 0.6582, 0.1426, 0.7677], ["N", 0.8442, 0.6602, 0.6182], ["O", 0.8221, 0.1546, 0.6172], ["N", 0.3356, 0.1568, 0.958], ["Ga", 0.5589, 0.8681, 0.6371], ["O", 0.856, 0.6763, 0.9616], ["O", 0.1578, 0.7012, 0.7168], ["Ga", 0.6814, 0.6611, 0.632], ["O", 0.051, 0.8013, 0.6709], ["Ga", 0.4473, 0.1349, 0.7387], ["O", 0.8583, 0.384, 0.8635], ["O", 0.1683, 0.8751, 0.8263], ["N", 0.1812, 0.8523, 0.6195], ["O", 0.8272, 0.6359, 0.8565], ["O", 0.061, 0.74, 0.7724], ["O", 0.6675, 0.3097, 0.8196], ["Ga", 0.0038, 0.6609, 0.9461], ["Ga", 0.2956, 0.7009, 0.8451], ["N", 0.4721, 0.2744, 0.7679], ["O", 0.9697, 0.2254, 0.759], ["Ga", 0.6279, 0.7735, 0.8989], ["Ga", 0.9556, 0.4435, 0.8307], ["O", 0.7486, 0.6203, 0.7675], ["O", 0.3666, 0.1423, 0.8646], ["O", 0.7347, 0.9577, 0.6618], ["O", 0.8887, 0.5065, 0.6653], ["Ga", 0.5886, 0.9195, 0.945], ["Al", 0.4839, 0.6143, 0.9493], ["Ga", 0.068, 0.4061, 0.6346], ["N", 0.9941, 0.2664, 0.6622], ["Ga", 0.1536, 0.4729, 0.9453], ["O", 0.3827, 0.19, 0.6161], ["O", 0.9667, 0.3348, 0.8034], ["N", 0.5966, 0.9171, 0.9079], ["Al", 0.6815, 0.18, 0.6314], ["O", 0.6144, 0.1328, 0.8729], ["O", 0.3117, 0.9956, 0.7699], ["O", 0.8205, 0.1746, 0.9601]]}, "structure_after_r2scan": {"lattice_angstrom": [[9.567, 5.524, 0.0], [-9.567, 5.524, 0.0], [0.0, 0.0, 48.438]], "sites_fractional": [["Ga", 0.0028, 0.5024, 0.5767], ["Ga", 0.1707, 0.8402, 0.5802], ["Ga", 0.0005, 0.006, 0.5847], ["Ga", 0.1742, 0.3429, 0.5779], ["Ga", 0.34, 0.6737, 0.5785], ["Ga", 0.3398, 0.1732, 0.5792], ["Ga", 0.5024, 0.5053, 0.5795], ["Ga", 0.6708, 0.8347, 0.5773], ["Ga", 0.5033, 0.003, 0.581], ["Ga", 0.6714, 0.3378, 0.5775], ["Ga", 0.8405, 0.6718, 0.5789], ["Ga", 0.8341, 0.1663, 0.5783], ["N", 0.171, 0.6716, 0.5663], ["N", 0.3388, 0.0052, 0.5664], ["N", 0.1695, 0.1709, 0.5678], ["N", 0.3415, 0.509, 0.5649], ["N", 0.5052, 0.8402, 0.5656], ["N", 0.5055, 0.3409, 0.566], ["N", 0.6708, 0.6672, 0.5656], ["N", 0.838, 0.0029, 0.5661], ["N", 0.6683, 0.1688, 0.5659], ["N", 0.8374, 0.5042, 0.5648], ["N", 0.0049, 0.8424, 0.5669], ["N", 0.0012, 0.3337, 0.5657], ["Ga", 0.1678, 0.6682, 0.5257], ["Ga", 0.3344, 0.0005, 0.5261], ["Ga", 0.166, 0.1658, 0.5267], ["Ga", 0.335, 0.5015, 0.5252], ["Ga", 0.5008, 0.8349, 0.5256], ["Ga", 0.5005, 0.3346, 0.5257], ["Ga", 0.6671, 0.6661, 0.5256], ["Ga", 0.8352, 0.0004, 0.526], ["Ga", 0.6663, 0.166, 0.5257], ["Ga", 0.8336, 0.5009, 0.525], ["Ga", 0.0009, 0.8356, 0.5266], ["Ga", 0.9998, 0.3328, 0.5253], ["N", 0.0, 0.5, 0.5124], ["N", 0.1667, 0.8333, 0.5124], ["N", 0.0, 0.0, 0.5124], ["N", 0.1667, 0.3333, 0.5124], ["N", 0.3333, 0.6667, 0.5124], ["N", 0.3333, 0.1667, 0.5124], ["N", 0.5, 0.5, 0.5124], ["N", 0.6667, 0.8333, 0.5124], ["N", 0.5, 0.0, 0.5124], ["N", 0.6667, 0.3333, 0.5124], ["N", 0.8333, 0.6667, 0.5124], ["N", 0.8333, 0.1667, 0.5124], ["Ga", 0.0, 0.5, 0.472], ["Ga", 0.1667, 0.8333, 0.472], ["Ga", 0.0, 0.0, 0.472], ["Ga", 0.1667, 0.3333, 0.472], ["Ga", 0.3333, 0.6667, 0.472], ["Ga", 0.3333, 0.1667, 0.472], ["Ga", 0.5, 0.5, 0.472], ["Ga", 0.6667, 0.8333, 0.472], ["Ga", 0.5, 0.0, 0.472], ["Ga", 0.6667, 0.3333, 0.472], ["Ga", 0.8333, 0.6667, 0.472], ["Ga", 0.8333, 0.1667, 0.472], ["N", 0.1667, 0.6667, 0.4588], ["N", 0.3333, 1.0, 0.4588], ["N", 0.1667, 0.1667, 0.4588], ["N", 0.3333, 0.5, 0.4588], ["N", 0.5, 0.8333, 0.4588], ["N", 0.5, 0.3333, 0.4588], ["N", 0.6667, 0.6667, 0.4588], ["N", 0.8333, 1.0, 0.4588], ["N", 0.6667, 0.1667, 0.4588], ["N", 0.8333, 0.5, 0.4588], ["N", 0.0, 0.8333, 0.4588], ["N", 1.0, 0.3333, 0.4588], ["Ga", 0.1667, 0.6667, 0.4184], ["Ga", 0.3333, 1.0, 0.4184], ["Ga", 0.1667, 0.1667, 0.4184], ["Ga", 0.3333, 0.5, 0.4184], ["Ga", 0.5, 0.8333, 0.4184], ["Ga", 0.5, 0.3333, 0.4184], ["Ga", 0.6667, 0.6667, 0.4184], ["Ga", 0.8333, 1.0, 0.4184], ["Ga", 0.6667, 0.1667, 0.4184], ["Ga", 0.8333, 0.5, 0.4184], ["Ga", 0.0, 0.8333, 0.4184], ["Ga", 1.0, 0.3333, 0.4184], ["N", 0.0, 0.5, 0.4052], ["N", 0.1667, 0.8333, 0.4052], ["N", 0.0, 0.0, 0.4052], ["N", 0.1667, 0.3333, 0.4052], ["N", 0.3333, 0.6667, 0.4052], ["N", 0.3333, 0.1667, 0.4052], ["N", 0.5, 0.5, 0.4052], ["N", 0.6667, 0.8333, 0.4052], ["N", 0.5, 0.0, 0.4052], ["N", 0.6667, 0.3333, 0.4052], ["N", 0.8333, 0.6667, 0.4052], ["N", 0.8333, 0.1667, 0.4052], ["Ga", 0.0, 0.5, 0.3648], ["Ga", 0.1667, 0.8333, 0.3648], ["Ga", 0.0, 0.0, 0.3648], ["Ga", 0.1667, 0.3333, 0.3648], ["Ga", 0.3333, 0.6667, 0.3648], ["Ga", 0.3333, 0.1667, 0.3648], ["Ga", 0.5, 0.5, 0.3648], ["Ga", 0.6667, 0.8333, 0.3648], ["Ga", 0.5, 0.0, 0.3648], ["Ga", 0.6667, 0.3333, 0.3648], ["Ga", 0.8333, 0.6667, 0.3648], ["Ga", 0.8333, 0.1667, 0.3648], ["N", 0.1667, 0.6667, 0.3516], ["N", 0.3333, 1.0, 0.3516], ["N", 0.1667, 0.1667, 0.3516], ["N", 0.3333, 0.5, 0.3516], ["N", 0.5, 0.8333, 0.3516], ["N", 0.5, 0.3333, 0.3516], ["N", 0.6667, 0.6667, 0.3516], ["N", 0.8333, 1.0, 0.3516], ["N", 0.6667, 0.1667, 0.3516], ["N", 0.8333, 0.5, 0.3516], ["N", 0.0, 0.8333, 0.3516], ["N", 1.0, 0.3333, 0.3516], ["H", 0.3333, 1.0, 0.3305], ["H", 0.1667, 0.1667, 0.3305], ["H", 0.3333, 0.5, 0.3305], ["H", 0.5, 0.8333, 0.3305], ["H", 0.6667, 0.6667, 0.3305], ["H", 0.6667, 0.1667, 0.3305], ["H", 0.8333, 0.5, 0.3305], ["H", 0.0, 0.8333, 0.3305], ["H", 1.0, 0.3333, 0.3305], ["Ga", 0.9986, 0.496, 0.9998], ["Ga", 0.1627, 0.8292, 0.0001], ["Ga", 0.9908, 0.9925, 0.9987], ["Ga", 0.1624, 0.3256, 0.9989], ["Ga", 0.3295, 0.658, 0.0], ["Ga", 0.326, 0.161, 0.9983], ["Ga", 0.4994, 0.4919, 0.0019], ["Ga", 0.6616, 0.8261, 1.0], ["Ga", 0.4943, 0.9949, 0.0013], ["Ga", 0.6641, 0.3302, 0.0013], ["Ga", 0.8329, 0.6637, 0.0003], ["Ga", 0.8292, 0.1627, 0.0004], ["N", 0.1657, 0.6631, 0.0128], ["N", 0.3285, 0.9962, 0.0129], ["N", 0.1609, 0.1594, 0.0128], ["N", 0.3312, 0.4929, 0.0135], ["N", 0.494, 0.8269, 0.0132], ["N", 0.4953, 0.3243, 0.0136], ["N", 0.666, 0.6618, 0.0136], ["N", 0.8243, 0.9956, 0.0137], ["N", 0.6625, 0.1619, 0.0133], ["N", 0.8324, 0.4972, 0.0134], ["N", 0.9984, 0.8302, 0.0135], ["N", 0.9965, 0.3292, 0.0133], ["Ga", 0.1667, 0.6664, 0.0534], ["Ga", 0.3323, 0.9999, 0.0534], ["Ga", 0.1659, 0.1657, 0.0529], ["Ga", 0.3325, 0.4987, 0.0536], ["Ga", 0.4994, 0.8322, 0.0535], ["Ga", 0.4989, 0.3315, 0.0538], ["Ga", 0.6673, 0.6665, 0.0538], ["Ga", 0.8325, 0.9997, 0.0535], ["Ga", 0.6667, 0.166, 0.0537], ["Ga", 0.8338, 0.5003, 0.0536], ["Ga", 1.0, 0.8337, 0.0535], ["Ga", 0.9999, 0.3328, 0.0534], ["N", 0.0, 0.5, 0.0668], ["N", 0.1667, 0.8333, 0.0668], ["N", 0.0, 0.0, 0.0668], ["N", 0.1667, 0.3333, 0.0668], ["N", 0.3333, 0.6667, 0.0668], ["N", 0.3333, 0.1667, 0.0668], ["N", 0.5, 0.5, 0.0668], ["N", 0.6667, 0.8333, 0.0668], ["N", 0.5, 0.0, 0.0668], ["N", 0.6667, 0.3333, 0.0668], ["N", 0.8333, 0.6667, 0.0668], ["N", 0.8333, 0.1667, 0.0668], ["Ga", 0.0, 0.5, 0.1072], ["Ga", 0.1667, 0.8333, 0.1072], ["Ga", 0.0, 0.0, 0.1072], ["Ga", 0.1667, 0.3333, 0.1072], ["Ga", 0.3333, 0.6667, 0.1072], ["Ga", 0.3333, 0.1667, 0.1072], ["Ga", 0.5, 0.5, 0.1072], ["Ga", 0.6667, 0.8333, 0.1072], ["Ga", 0.5, 0.0, 0.1072], ["Ga", 0.6667, 0.3333, 0.1072], ["Ga", 0.8333, 0.6667, 0.1072], ["Ga", 0.8333, 0.1667, 0.1072], ["N", 0.1667, 0.6667, 0.1205], ["N", 0.3333, 1.0, 0.1205], ["N", 0.1667, 0.1667, 0.1205], ["N", 0.3333, 0.5, 0.1205], ["N", 0.5, 0.8333, 0.1205], ["N", 0.5, 0.3333, 0.1205], ["N", 0.6667, 0.6667, 0.1205], ["N", 0.8333, 1.0, 0.1205], ["N", 0.6667, 0.1667, 0.1205], ["N", 0.8333, 0.5, 0.1205], ["N", 0.0, 0.8333, 0.1205], ["N", 1.0, 0.3333, 0.1205], ["Ga", 0.1667, 0.6667, 0.1609], ["Ga", 0.3333, 1.0, 0.1609], ["Ga", 0.1667, 0.1667, 0.1609], ["Ga", 0.3333, 0.5, 0.1609], ["Ga", 0.5, 0.8333, 0.1609], ["Ga", 0.5, 0.3333, 0.1609], ["Ga", 0.6667, 0.6667, 0.1609], ["Ga", 0.8333, 1.0, 0.1609], ["Ga", 0.6667, 0.1667, 0.1609], ["Ga", 0.8333, 0.5, 0.1609], ["Ga", 0.0, 0.8333, 0.1609], ["Ga", 1.0, 0.3333, 0.1609], ["N", 0.0, 0.5, 0.1741], ["N", 0.1667, 0.8333, 0.1741], ["N", 0.0, 0.0, 0.1741], ["N", 0.1667, 0.3333, 0.1741], ["N", 0.3333, 0.6667, 0.1741], ["N", 0.3333, 0.1667, 0.1741], ["N", 0.5, 0.5, 0.1741], ["N", 0.6667, 0.8333, 0.1741], ["N", 0.5, 0.0, 0.1741], ["N", 0.6667, 0.3333, 0.1741], ["N", 0.8333, 0.6667, 0.1741], ["N", 0.8333, 0.1667, 0.1741], ["Ga", 0.0, 0.5, 0.2145], ["Ga", 0.1667, 0.8333, 0.2145], ["Ga", 0.0, 0.0, 0.2145], ["Ga", 0.1667, 0.3333, 0.2145], ["Ga", 0.3333, 0.6667, 0.2145], ["Ga", 0.3333, 0.1667, 0.2145], ["Ga", 0.5, 0.5, 0.2145], ["Ga", 0.6667, 0.8333, 0.2145], ["Ga", 0.5, 0.0, 0.2145], ["Ga", 0.6667, 0.3333, 0.2145], ["Ga", 0.8333, 0.6667, 0.2145], ["Ga", 0.8333, 0.1667, 0.2145], ["N", 0.1667, 0.6667, 0.2277], ["N", 0.3333, 1.0, 0.2277], ["N", 0.1667, 0.1667, 0.2277], ["N", 0.3333, 0.5, 0.2277], ["N", 0.5, 0.8333, 0.2277], ["N", 0.5, 0.3333, 0.2277], ["N", 0.6667, 0.6667, 0.2277], ["N", 0.8333, 1.0, 0.2277], ["N", 0.6667, 0.1667, 0.2277], ["N", 0.8333, 0.5, 0.2277], ["N", 0.0, 0.8333, 0.2277], ["N", 1.0, 0.3333, 0.2277], ["H", 0.3333, 1.0, 0.2487], ["H", 0.1667, 0.1667, 0.2487], ["H", 0.3333, 0.5, 0.2487], ["H", 0.5, 0.8333, 0.2487], ["H", 0.6667, 0.6667, 0.2487], ["H", 0.6667, 0.1667, 0.2487], ["H", 0.8333, 0.5, 0.2487], ["H", 0.0, 0.8333, 0.2487], ["H", 1.0, 0.3333, 0.2487], ["O", 0.2528, 0.4621, 0.8082], ["Al", 0.1516, 0.3237, 0.6831], ["Ga", 0.4802, 0.9742, 0.8897], ["Ga", 0.3571, 0.5518, 0.6408], ["O", 0.1626, 0.5003, 0.906], ["O", 0.3298, 0.872, 0.6644], ["Ga", 0.966, 0.1428, 0.9454], ["Ga", 0.2588, 0.1411, 0.6986], ["Ga", 0.3401, 0.4395, 0.7349], ["O", 0.597, 0.2613, 0.7179], ["O", 0.0927, 0.035, 0.761], ["O", 0.0527, 0.8565, 0.8727], ["O", 0.1931, 0.5632, 0.6557], ["O", 0.2965, 0.3755, 0.6602], ["Ga", 0.105, 0.8814, 0.7458], ["Ga", 0.876, 0.6616, 0.6876], ["Al", 0.8379, 0.5001, 0.6307], ["N", 0.9523, 0.9827, 0.9614], ["O", 0.4768, 0.9803, 0.9625], ["Al", 0.8945, 0.7337, 0.8885], ["Ga", 0.5071, 0.3251, 0.9438], ["O", 0.3945, 0.3323, 0.712], ["Ga", 0.2249, 0.7274, 0.6386], ["O", 0.9141, 0.3928, 0.7149], ["O", 0.5597, 0.3952, 0.6624], ["O", 0.332, 0.9714, 0.9088], ["O", 0.1637, 0.8243, 0.9607], ["O", 0.8423, 0.3549, 0.9126], ["Ga", 0.8319, 0.2683, 0.7745], ["Ga", 0.2361, 0.9635, 0.8647], ["O", 0.6058, 0.383, 0.8651], ["Ga", 0.354, 0.3903, 0.8275], ["Ga", 0.3456, 0.0167, 0.637], ["Al", 0.4422, 0.3116, 0.8852], ["O", 0.5527, 0.4928, 0.8165], ["Ga", 0.8155, 0.819, 0.945], ["Al", 0.5685, 0.3881, 0.6976], ["O", 0.6978, 0.2076, 0.6662], ["N", 0.6306, 0.7923, 0.9609], ["O", 0.8796, 0.5673, 0.8139], ["O", 0.3269, 0.6186, 0.9613], ["O", 0.4603, 0.0631, 0.8153], ["O", 0.2131, 0.3009, 0.7605], ["O", 0.3337, 0.7524, 0.8055], ["Al", 0.4008, 0.3038, 0.6455], ["N", 0.4556, 0.5751, 0.7605], ["O", 0.2585, 0.2119, 0.8152], ["Ga", 0.268, 0.1659, 0.7802], ["O", 0.987, 0.4975, 0.6154], ["N", 0.5164, 0.0135, 0.6216], ["O", 0.9387, 0.7945, 0.7237], ["Ga", 0.1066, 0.5279, 0.7263], ["Ga", 0.0126, 0.7246, 0.8409], ["Al", 0.8856, 0.0775, 0.6427], ["Al", 0.6675, 0.7977, 0.6821], ["O", 0.7559, 0.7158, 0.667], ["O", 0.3142, 0.1334, 0.6637], ["Ga", 0.3288, 0.519, 0.8876], ["O", 0.3631, 0.7068, 0.617], ["Ga", 0.8669, 0.331, 0.6785], ["Al", 0.7578, 0.6957, 0.7328], ["O", 0.9697, 0.6434, 0.9082], ["Ga", 0.2998, 0.9044, 0.8014], ["O", 0.3559, 0.8878, 0.8606], ["Al", 0.6992, 0.49, 0.8357], ["O", 0.6758, 0.7761, 0.7168], ["O", 0.5071, 0.4829, 0.9632], ["O", 0.3569, 0.3958, 0.8658], ["N", 0.98, 0.9982, 0.6242], ["O", 0.505, 0.7112, 0.6614], ["O", 0.0629, 0.1562, 0.9139], ["Ga", 0.0049, 0.8452, 0.6348], ["O", 0.6732, 0.3356, 0.9629], ["O", 0.4105, 0.6666, 0.8632], ["N", 0.2662, 0.0005, 0.7185], ["O", 0.4704, 0.6137, 0.9135], ["O", 0.6555, 0.8066, 0.6148], ["O", 0.8353, 0.4371, 0.7627], ["Al", 0.8904, 0.6068, 0.7779], ["N", 0.996, 0.4966, 0.9597], ["N", 0.7317, 0.5343, 0.7128], ["N", 0.7787, 0.7711, 0.9076], ["O", 0.1611, 0.5222, 0.7628], ["Al", 0.767, 0.4026, 0.7287], ["O", 0.704, 0.3389, 0.6157], ["O", 0.3719, 0.3413, 0.9162], ["Ga", 0.0066, 0.5099, 0.8885], ["O", 0.1054, 0.1682, 0.704], ["Ga", 0.0561, 0.1538, 0.7417], ["O", 0.495, 0.5134, 0.6195], ["Al", 0.8225, 0.3377, 0.9478], ["O", 0.2064, 0.4464, 0.7108], ["Ga", 0.5268, 0.1823, 0.845], ["Ga", 0.2179, 0.2195, 0.936], ["Al", 0.1126, 0.3641, 0.7825], ["Al", 0.706, 0.3128, 0.8877], ["O", 0.1978, 0.4073, 0.6133], ["Ga", 0.5575, 0.2089, 0.7905], ["Ga", 0.5506, 0.491, 0.7772], ["O", 0.5667, 0.2936, 0.9108], ["Ga", 0.3395, 0.6171, 0.7827], ["Ga", 0.2089, 0.8454, 0.693], ["N", 0.1415, 0.3121, 0.96], ["N", 0.0965, 0.6064, 0.8517], ["Ga", 0.3196, 0.9883, 0.9451], ["O", 0.6517, 0.15, 0.7681], ["N", 0.84, 0.6604, 0.6184], ["O", 0.8168, 0.1533, 0.6173], ["N", 0.3344, 0.1596, 0.9584], ["Ga", 0.5545, 0.8683, 0.637], ["O", 0.8532, 0.6791, 0.9617], ["O", 0.1431, 0.6976, 0.7161], ["Ga", 0.6772, 0.6616, 0.6321], ["O", 0.0426, 0.8012, 0.6711], ["Ga", 0.439, 0.1365, 0.7397], ["O", 0.856, 0.3935, 0.8635], ["O", 0.1651, 0.884, 0.8262], ["N", 0.1769, 0.8519, 0.6197], ["O", 0.8238, 0.6445, 0.8565], ["O", 0.0545, 0.7464, 0.7723], ["O", 0.6635, 0.3195, 0.8197], ["Ga", 0.0007, 0.6638, 0.946], ["Ga", 0.2943, 0.7109, 0.8452], ["N", 0.4665, 0.2819, 0.7682], ["O", 0.9629, 0.2286, 0.76], ["Ga", 0.6208, 0.7763, 0.8979], ["Ga", 0.9535, 0.453, 0.8308], ["O", 0.7424, 0.6249, 0.7678], ["O", 0.3643, 0.151, 0.865], ["O", 0.7305, 0.957, 0.6618], ["O", 0.8822, 0.5059, 0.6655], ["Ga", 0.5843, 0.9204, 0.9447], ["Al", 0.4807, 0.6162, 0.9492], ["Ga", 0.0632, 0.4062, 0.6349], ["N", 0.9884, 0.2664, 0.6625], ["Ga", 0.1513, 0.4761, 0.9451], ["O", 0.3784, 0.1902, 0.6165], ["O", 0.9615, 0.3418, 0.8039], ["N", 0.5922, 0.9213, 0.9076], ["Al", 0.6769, 0.1795, 0.6316], ["O", 0.6138, 0.1409, 0.8727], ["O", 0.3096, 0.0048, 0.7704], ["O", 0.8214, 0.1798, 0.9603]]}, "definitions": "The barrier for holes is the channel's valence edge less the insulator's, and that for electrons is the insulator's conduction edge less the channel's. By our own rule, the glass's valence edge passes over one filled level for every 20 anions, which in oxides usually puts it 0.2 to 0.7 eV under the highest, and with nitrogen can put it further. Its conduction edge passes over up to as many empty levels that are spread over fewer than ten atoms.", "run_times": ["r²SCAN and HSE06 on the channel's crystal (4 atoms): 11 s on 16 vCPUs (Intel Xeon).", "melt, quench and vibrations of the glass with PET-MAD, 6 runs (125 atoms): 2,813 to 3,602 s each on 4 vCPUs (AMD EPYC).", "r²SCAN relaxation of the glass in the DFT code, 6 runs (125 atoms): 126 to 528 s each on 16 vCPUs (AMD EPYC, Intel Xeon).", "levels of the glass in the DFT code, once with HSE06 and twice with dielectric-dependent PBE0, 6 runs (125 atoms): 304 to 1,065 s each on 16 vCPUs (AMD EPYC, Intel Xeon).", "melt and quench of the insulator on the channel with PET-MAD, 10 runs (311 atoms): 1,189 to 2,128 s each on 16 vCPUs (AMD EPYC).", "r²SCAN relaxation of the stack in the DFT code, 10 runs (401 atoms): 389 to 1,259 s each on 16 vCPUs (AMD EPYC, Intel Xeon)."]}